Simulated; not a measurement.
{"formula": "La2Nd2H", "space_group": "P4/mmm", "property": "vacancy", "of": {"defect": "Nd vacancy", "site": ["Nd", "1a", 0, 0, 0], "charge": 0}, "method": {"name": "r²SCAN+rVV10 supercell, relaxed in a fixed cell", "program": "our DFT code", "known_error": "In 25 pure metals the vacancy's energy was 0.3 eV from the measured one on average and up to 1.1 eV off; no alloy or metallic compound was checked, and of magnetic compounds only two oxides, whose O vacancies were 0.3 and 0.9 eV too high."}, "notes": ["It is in a supercell of 60 atoms that repeats every 10.5 Å.", "Its cell was run without spin, so no moment was looked for.", "The 4f electrons of Nd are held in the core, so their moments are left out, and their number can't change beside a vacancy.", "In the compound the chemical potential of Nd is at most its element's, and wherever it is lower, the vacancy costs less by as much.", "An element's sites are numbered in the order in which the structure lists them.", "The remaining notes are on the crystal's structure and ground state.", "Nd is calculated as trivalent, with its 4f electrons held in the core, so their moment and levels are left out. Its PAW file is pslibrary's, regenerated with an added f projector that was set by agreement with VASP."], "values": {"formation_energy_with_its_atom_put_in_its_element_eV": 1.53, "the_same_with_no_atom_moved_eV": 1.69, "element_as": "double hcp Nd (space group P6_3/mmc)", "change_of_net_moment_without_4f_moments_muB": null}, "structure": {"cell": {"a": 5.245, "c": 5.183}, "sites": [["La", "2e", 0, 0.5, 0.5], ["Nd", "1a", 0, 0, 0], ["Nd", "1c", 0.5, 0.5, 0], ["H", "1b", 0, 0, 0.5]], "relaxed_in": "r²SCAN+rVV10", "starting_structure": "a calculated one from the Alexandria database"}, "ground_state": {"method": "r²SCAN+rVV10", "program": "our DFT code", "energy_above_hull_meV_per_atom": 30, "magnetic_order_without_4f_moments": "none"}, "notes_on_the_results": {"notes": ["Of the sites that DFT relaxed, the cheapest is Nd1.", "Relaxing moves the nearest atoms: 2 H by 0.20 Å outwards.", "A learned potential (PET-OMat) gave DFT its first guesses, and found no other low minimum by pushing the atoms around this vacancy. Also relaxed: Nd2, 0.27 eV higher (its largest move is La's 0.03 Å). That comparison is only on the relaxation's coarser k-points."]}, "run_times": {"this_property": ["The learned potential PET-OMat, relaxations of a supercell with a vacancy (59 atoms, 2 defect positions): 39 s on 16 vCPUs (AMD EPYC).", "Our DFT code, r²SCAN+rVV10 relaxation in a fixed cell, 3 runs (8 k-points): from 28 s (59 atoms, 4 steps) to 43 s (60 atoms, 4 steps) on 16 vCPUs (Intel Xeon), summing to 1.7 min.", "Our DFT code, r²SCAN+rVV10 single point, 2 runs (5 atoms): 7 s (96 k-points) and 26 s (1,152 k-points) on 4 vCPUs (Intel Xeon).", "Our DFT code, r²SCAN+rVV10 single point, 3 runs (59 atoms): from 32 s (8 k-points) to 95 s (96 k-points) on 16 vCPUs (Intel Xeon), summing to 2.7 min.", "Together these used 82 vCPU-minutes.", "Its runs, timed or not, include those on the perfect crystal, but not any shared ones behind its element's energy."]}}